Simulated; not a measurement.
{"formula": "NaBiF6", "space_group": "R-3", "property": "lattice thermal conductivity", "of": {"temperature_K": 600}, "method": {"name": "the phonons' Boltzmann equation with three-phonon, four-phonon and isotope scattering, and wave-like tunnelling between branches, on forces from r²SCAN", "program": "The DFT code, phono3py 4.13 and FourPhonon 1.3, with our own scripts for the force constants", "known_error": "In our tests near 300 K, some in PBEsol, crystals that were too anharmonic for this method or had imaginary modes came out at 0.3 to 4 times the measured value."}, "notes": ["Wavevectors q are in the reciprocal axes of the conventional cell.", "The vibrations are calculated without spin–orbit coupling, which can shift them with such heavy atoms.", "The remaining notes are on the crystal's structure and ground state.", "The gap of a halide in r²SCAN is typically 25 to 35% too narrow, by our tests."], "caution": "Some of these results are doubtful; see the notes after them.", "structure": {"cell": {"a": 5.311, "c": 15.367}, "sites": [["Na", "3a", 0, 0, 0], ["Bi", "3b", 0, 0, 0.5], ["F", "18f", 0.0118, 0.3121, 0.5761]], "relaxed_in": "r²SCAN", "starting_structure": "a calculated one from the Materials Project"}, "values": {"conductivity_W_per_m_K": null}, "ground_state": {"method": "r²SCAN", "program": "dft", "energy_above_hull_meV_per_atom": 0, "magnetic_order": "none"}, "notes_on_the_results": {"notes": ["The conductivity isn't settled, since at 600 K the calculated widths of its phonons are on average 24.8% of their frequencies, counting none as over 100%, and we trust this perturbation theory only up to 8%. Without four-phonon scattering, whose calculated rates are unsure once they are so high, the mean width would be 10.1%. The fitted force constants give no imaginary phonon.", "The solution itself came to 0.85 W/(m K), as a mean over directions. That and the figures below may be far off, and count as no values. In our tests, crystals that were too anharmonic mostly came out at 0.4 to 0.9 times their measured conductivities, but CuI at 4 times. The force constants were fitted to the forces in 170 randomly displaced supercells, with Born charges found by perturbation theory with r²SCAN.", "By direction, the solution came to 0.80 W/(m K) in the plane of a and b, and 0.94 along c.", "The heat capacity is 2.53 MJ/(m³ K). In displacements as large as classical thermal motion's, the cubic forces are 30% of the harmonic ones. The strongest bonds set that figure, which says little of a loosely held atom. Over all the modes, most of which carry little heat, the phonons' widths are on average 24.8% of their frequencies, and would be 10.1% without four-phonon scattering. Four-phonon collisions make 46% of the scattering of those that carry the heat.", "Half of the heat is carried by phonons below 33 cm⁻¹, and nine tenths below 149, in a spectrum that reaches 597 and whose widest gap runs from 273 to 512. Half is carried by free paths of over 2.0 nm, in modes that hold 2.2% of the heat capacity. Half is carried by phonons that are faster than 1.8 km/s, and half by those that live longer than 1.2 ps. These medians follow whichever modes still carry the heat, so more scattering can raise them.", "By frequency, in steps of 25 cm⁻¹ from zero, the shares of the heat are 35, 44, 6, 2, 1, 3, 1, 2 and 3%, with 3% above 225. By branch, counted from the lowest at each wavevector, the first 6 carry 31, 33, 20, 1, 1 and 3%, and the other 18 together 13%.", "These are the 8 modes with the largest shares of the heat on this mesh of 1,089 wavevectors, each with its number of equivalent wavevectors, its frequency, speed and lifetime, and their joint share: branch 2 at q = (1/11, 0, 0), ×6, 11 cm⁻¹, 2.6 km/s, 7.2 ps, 4.1%; branch 1 at q = (1/11, 0, 0), ×6, 8 cm⁻¹, 2.2 km/s, 8.9 ps, 3.8%; branch 3 at q = (1/11, 0, 0), ×6, 16 cm⁻¹, 2.9 km/s, 3.9 ps, 2.8%; branch 2 at q = (0, 1/11, 1/3), ×6, 12 cm⁻¹, 2.1 km/s, 5.9 ps, 2.2%; branch 3 at q = (0, 0, 1/3), ×2, 18 cm⁻¹, 2.4 km/s, 7.5 ps, 1.5%; branch 2 at q = (1/11, 0, 1/3), ×6, 20 cm⁻¹, 2.5 km/s, 2.5 ps, 1.3%; branch 1 at q = (0, 1/11, 1/3), ×6, 10 cm⁻¹, 1.3 km/s, 8.3 ps, 1.2%; branch 3 at q = (1/11, 0, 1/3), ×6, 24 cm⁻¹, 2.6 km/s, 2.1 ps, 1.2%. The modes nearest Γ also stand for the longer waves that the mesh misses, so their shares, and those of the lowest frequencies, depend on the mesh. The four-phonon rates are sampled at random, so the lifetime and share of a mode that is scattered mostly that way can be far off.", "It would be 48% higher without four-phonon scattering, the same with one isotope of each element, and the same by relaxation times. Tunnelling between modes gives 57% of it, or 0.48 W/(m K), which is left out of the shares of the heat above. Our own correction for the longest sound waves, which phono3py's mesh samples poorly, gives 4% of the conductivity. In grains of 100 nm, whose walls scatter every phonon, it is 0.83 W/(m K), or 98% as much. Of the heat in those grains, tunnelling aside, half is carried below 34 cm⁻¹ and nine tenths below 152, and the lowest three branches carry 83%. With the bulk crystal's tunnelling, the conductivity within such a grain is 0.79 W/(m K) along a, 0.79 along b and 0.92 along c. Tunnelling isn't calculated again for the mean values without four-phonon scattering, with one isotope of each element and in grains, but is held at 0.48 W/(m K).", "By the fitted force constants, the lowest optical mode at Γ is 87 cm⁻¹, with 100% of its kinetic energy on F; and the lowest mode of the waves that double the cell, at q = (0, 1/2, 1), is 28 cm⁻¹, with 65% of its kinetic energy on Bi and 28% on F. Under 40 cm⁻¹ the fit can be off by tens of cm⁻¹, and can hide a weak instability.", "At 600 K its phonons are strongly damped. Heat then also shifts their frequencies, which is left out, and can change the value by a third or more.", "A separate calculation of its harmonic spectrum, by frozen waves, found no imaginary mode at its own wavevectors."]}, "run_times": {"this_property": ["Drawing of randomly displaced supercells: 1 s on 4 vCPUs (AMD EPYC).", "r²SCAN single point, 172 runs: from 6 s (24 atoms, 6 k-points) to 26 s (40 atoms, 2×2×2 k-mesh) on 4 vCPUs (AMD EPYC), summing to 41 min.", "r²SCAN single point, 2 runs (40 atoms, 12 k-points): 9 to 13 s each on 16 vCPUs (AMD EPYC).", "r²SCAN DFPT permittivity and Born charges with their ground state (8 atoms, 81 k-points, further k-points of its own for the field's response): 10 s on 16 vCPUs (AMD EPYC).", "phono3py and FourPhonon, phonon Boltzmann transport with three-phonon scattering and randomly sampled four-phonon processes, after a fit of force constants to given forces (8 atoms, 1,089 three-phonon q-points): 3.6 min on 16 vCPUs (AMD EPYC).", "Together these used 3.9 vCPU-hours."]}}